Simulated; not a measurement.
{"formula": "Y2PdZn16", "space_group": "R3m", "property": "optical response and colour of a metal", "method": {"name": "r²SCAN", "program": "dft", "known_error": "In our tests on 21 metals, its reflectance near 633 nm missed the measured one by 4 percentage points in the median, but by 19 to 28 in copper, TiN and AuAl₂, and in an earlier test by 38 in VN."}, "notes": ["The spectrum is that of independent particles, without local fields or spin–orbit coupling. The free electrons' damping isn't calculated, but taken as 0.1 eV. The transitions between bands are smeared by 0.1 eV, and their lifetimes, which would smooth peaks and dips, are left out.", "A reflectance is a flat surface's at normal incidence, and the colour is that of its mirror reflection in daylight. They and ε are means over polarisations. The film is free-standing and has that mean ε, and the sunlight is AM1.5G. The sphere is far smaller than the wavelength, and a value for a range is a mean over photon energy. The dip is the lowest clear local minimum from 390 to 750 nm, and its place is only rough.", "The lowest plasmon is taken as the first energy at which ε₁ rises through zero with an ε₂ under 2, or under 5 if that zero is sharp. The strongest peak of energy loss can lie far higher. Over 8 eV ε₁ often grazes zero, so the plasmon can be many eV wide, and another zero could have counted. Its energy hasn't been tested against measurement."], "structure": {"cell": {"a": 8.855, "c": 12.984}, "sites": [["Y", "3a", 0, 0, 0], ["Y", "3a", 0, 0, 0.3271], ["Pd", "3a", 0, 0, 0.5642], ["Zn", "3a", 0, 0, 0.7654], ["Zn", "9b", 0.1641, 0.8359, 0.1482], ["Zn", "9b", 0.1653, 0.8347, 0.4947], ["Zn", "9b", 0.1714, 0.8286, 0.8427], ["Zn", "18c", 0.0412, 0.3742, 0.3276]], "relaxed_in": "r²SCAN", "starting_structure": "a calculated one from the Alexandria database"}, "values": {"unscreened_plasma_energy_of_free_electrons_eV": 3.72, "least_unscreened_plasma_energy_over_polarisations_eV": 3.54, "polarisation_of_plasmon_and_onset": "along c", "lowest_plasmon_eV": 13.13, "interband_onset_eV": null, "reflectance_percent": {"450 nm": 60, "550 nm": 55, "633 nm": 56, "650 nm": 57}, "permittivity_at_633_nm": {"ε1": -2.9, "ε2": 18}, "dip_in_reflectance": {"wavelength_nm": 570, "reflectance_percent": 54}, "interband_ε2": {"0.5 eV": 141, "0.75 eV": 64, "1 eV": 41, "1.25 eV": 29, "1.5 eV": 25, "2 eV": 18, "3 eV": 18, "5 eV": 6.4}, "plasmonic_quality_−ε1/ε2_at_633_nm": 0.16, "colour_CIELAB": {"L*": 79, "a*": 2, "b*": -5, "C*": 5}, "sunlight_absorbed_by_an_opaque_piece_percent": 34, "daylight_through_a_10_nm_film_percent": 21, "width_of_hyperbolic_range_eV": 0.0, "absorption_of_a_small_sphere_in_water_um2_per_um3": {"400 to 700 nm": 13, "700 to 1350 nm": 4.6}, "mean_interband_ε2_from_800_to_2500_nm": 51}, "ground_state": {"method": "r²SCAN", "program": "dft", "energy_above_hull_meV_per_atom": 0, "magnetic_order": "none"}, "notes_on_the_results": {"notes": ["The free electrons' plasma energy is 3.72 eV (3.5 across c and 4.1 along c). The plasmon is given for light polarised along c, where the crystal conducts best. That polarisation's ε₁ first rises through zero at 2.39 eV, but with an ε₂ of 20 that is too damped to count as a plasmon. The lowest zero that is sharp, or has little loss, is the plasmon at 13.13 eV.", "Up to 8 eV, the mean ε₂ of the transitions between bands has a local peak of 23 at 2.5 eV. For light polarised along c, the ε₂ of the transitions between bands is already over 1 at 0.3 eV, the lowest energy that is looked at, so no onset is given. A clear window, in which it stays under 1 just above the plasmon, is looked for only where the plasmon lies under 5 eV.", "At 633 nm, depending on the polarisation, it reflects 54% across c and 60% along c, a contrast of 6 points.", "The absorption of a small sphere of it in water has no strong, clear peak between 0.5 and 5 eV, but rises to 69 μm² per μm³ by 5 eV. The sphere's plasmon needs ε₁ near −3.5 and a small ε₂.", "From 2.06 eV to 2.28 eV, ε₁ is negative for one polarisation and positive for another, and that is the widest of several such stretches. But to count as hyperbolic it has to be larger in size than ε₂ in both, and no such range is 0.05 eV wide. Within that stretch it comes nearest at 2.20 eV, where ε is 0.79 + 22i across c and −1.2 + 18i along c."]}, "run_times": {"this_property": ["r²SCAN single point with independent-particle optics (19 atoms, 200 k-points, 221 bands, k·p interpolation between the k-points): 3.5 min on 4 vCPUs (AMD EPYC)."]}}